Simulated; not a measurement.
{"formula": "Sc2MnInC", "space_group": "P4/mmm", "property": "orbital make-up of the electronic states", "method": {"name": "r²SCAN, with Löwdin's projections of the states", "program": "our DFT code", "known_error": "In our tests on 61 crystals, our DFT code and VASP agreed within 0.05 eV on a centre and 1 point on a share nine times in ten, but another choice of orbitals often changes a share by 10 to 60% of itself, and typically moves a centre by 0.1 eV, or by 0.3 for an early metal's d and 0.7 for a metal's p."}, "notes": ["Our DFT code projects the states on free atoms' orbitals, made orthogonal by Löwdin's method, and our own script averages over energy, so counts and shares are approximate.", "A shell's centre is the mean energy of the middle 80% of its filled states, over all its element's atoms, and its marks are the means around their 10% and 90% points. Its count includes its share of the bonds, so a formally empty shell has one too.", "Energies are from the Fermi level, and states are counted down to −12 eV, or −17 for Sc 3d, In 5s, In 5p and C 2p. A shell may have gaps between its marks, so its centre is a mean and needn't be a level. Weight in a distant band can pull a mark far out, and the centre too.", "Densities of states are of both spins, and are converged to about 5%, except beside narrow peaks and in dips. Those at the Fermi level are averaged over about 0.1 eV, so beside a steep edge they take in its tail.", "The rest of the states lies in shells that aren't named, such as most elements' outer s, or in no orbital, as between the atoms. Most metals' empty p shells aren't projected on, so their neighbours' counts and shares take in part of that weight.", "The d shell of Sc is wide enough to take in part of the neighbours' states, so its weight in the filled states and at the Fermi level can be too high.", "These states are calculated without spin–orbit coupling, which would split In 5p.", "The remaining notes are on the crystal's structure and ground state.", "r²SCAN can give a metal moments that are too large, or that the real one lacks, and can choose the wrong order."], "structure": {"cell": {"a": 4.567, "c": 4.049}, "sites": [["Sc", "2e", 0, 0.5, 0.5], ["Mn", "1a", 0, 0, 0], ["In", "1c", 0.5, 0.5, 0], ["C", "1b", 0, 0, 0.5]], "relaxed_in": "r²SCAN", "starting_structure": "a calculated one from the Alexandria database"}, "values": {"filled_shells": {"Sc 3d": {"electrons_per_atom": 1.8, "centre_eV": -2.17, "lower_mark_eV": null, "upper_mark_eV": -0.3}, "Mn 3d": {"electrons_per_atom": 5.5, "centre_eV": -3.12, "lower_mark_eV": -4.6, "upper_mark_eV": -1.3}, "In 5s": {"electrons_per_atom": 1.3, "centre_eV": -6.05, "lower_mark_eV": -6.9, "upper_mark_eV": -3.2}, "In 5p": {"electrons_per_atom": 2.7, "centre_eV": -2.08, "lower_mark_eV": -4.5, "upper_mark_eV": -0.6}, "C 2p": {"electrons_per_atom": 3.6, "centre_eV": -3.12, "lower_mark_eV": -4.9, "upper_mark_eV": -1.4}}, "states_at_the_fermi_level_per_eV_per_atom": 0.34, "mean_states_per_eV_per_atom_in_ranges_from_the_fermi_level": {"−1.5 to 0 eV": 0.5, "−0.3 to 0 eV": 0.47, "0 to 0.3 eV": 0.22, "0 to 1.5 eV": 0.63}, "shares_at_the_fermi_level_percent": {"Sc 3d": 53, "Mn 3d": 20, "In 5p": 17, "C 2p": 3, "In 5s": 1, "the rest": 7}, "states_at_the_fermi_level_per_eV_per_atom_of_its_element": {"Sc 3d": 0.46, "Mn 3d": 0.34, "In 5s": 0.009, "In 5p": 0.3, "C 2p": 0.044}}, "ground_state": {"method": "r²SCAN", "program": "our DFT code", "energy_above_hull_meV_per_atom": 0, "magnetic_order": "antiferromagnetic"}, "notes_on_the_results": {"notes": ["Part of Sc 3d lies far down, among the s bands, which pull its lower mark down to −6.5 eV, so that isn't given as a value.", "Within 1.5 eV of the Fermi level the density of states, per eV and atom and averaged over about 0.1 eV, is highest (1.23) at the upper end of that range. Within 1.5 eV of the Fermi level it is lowest (0.19) at +0.30 eV."]}, "run_times": {"this_property": ["Our DFT code, r²SCAN single point with density of states (10 atoms, 320 k-points, 1,800-point k-mesh for the density of states, spin-polarised): 20 s on 16 vCPUs (AMD EPYC)."]}}